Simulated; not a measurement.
{"formula": "LaSi", "space_group": "Pnma", "property": "Bader charges", "method": {"name": "r²SCAN, with Bader's analysis of the density", "program": "our DFT code", "known_error": "In our tests on over 100 crystals, our DFT code's and VASP's mean charges of an element differed by 0.01 e in the median, and by about 0.3 e at most, in perchlorates, where our DFT code's match a calculation with all the electrons."}, "notes": ["A Bader charge is not an oxidation state: in a salt it's usually smaller, and in an alloy it also counts how the atoms share the space.", "Our own script averages the atoms' charges, and gives any maximum of the density on a bond between two like atoms of a non-metal or metalloid to those atoms.", "Electrons between the atoms, as in an electride, count as an atom's unless the density has a maximum there."], "structure": {"cell": {"a": 8.463, "b": 4.026, "c": 6.082}, "sites": [["La", "4c", 0.18, 0.25, 0.1142], ["Si", "4c", 0.0316, 0.25, 0.6138]], "relaxed_in": "r²SCAN", "starting_structure": "a measured one from the Crystallography Open Database"}, "values": {"mean_charges_e": {"La": 1.21, "Si": -1.21}, "mean_basin_volumes_Å3": {"La": 25.5, "Si": 26.4}}, "ground_state": {"method": "r²SCAN", "program": "our DFT code", "energy_above_hull_meV_per_atom": 0, "magnetic_order": "antiferromagnetic"}, "notes_on_the_results": {"notes": ["The remaining notes are on the crystal's structure and ground state.", "Each spin is spread over several atoms or lies between them. The spin density's absolute value adds up to 0.40 μB per formula unit, and the moments within atomic spheres, without their signs, to 0.09. The state that counts as parallel spins has a net moment of 0.44 μB per formula unit. DFT often gives a metal weak moments that the real one lacks, so this one's may not be real."]}, "run_times": {"this_property": ["Our DFT code, r²SCAN single point with Bader charges (8 atoms, 420 k-points, spin-polarised): 3.9 min on 4 vCPUs (Intel Xeon).", "Our DFT code, r²SCAN single point with Bader charges (8 atoms, 420 k-points, spin-polarised): 3.4 min on 16 vCPUs (Intel Xeon).", "Together these used 70 vCPU-minutes."]}}